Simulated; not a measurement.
{"formula": "Al2SbAs", "space_group": "I-42d", "property": "orbital make-up of the electronic states", "method": {"name": "r²SCAN+rVV10, with Löwdin's projections of the states", "program": "our DFT code", "known_error": "In our tests on 61 crystals, our DFT code and VASP agreed within 0.05 eV on a centre and 1 point on a share nine times in ten, but another choice of orbitals often changes a share by 10 to 60% of itself, and typically moves a centre by 0.1 eV, or by 0.3 for an early metal's d and 0.7 for a metal's p."}, "notes": ["Our DFT code projects the states on free atoms' orbitals, made orthogonal by Löwdin's method, and our own script averages over energy, so counts and shares are approximate.", "A shell's centre is the mean energy of the middle 80% of its filled states, over all its element's atoms, and its marks are the means around their 10% and 90% points. Its count includes its share of the bonds, so a formally empty shell has one too.", "Energies are from the valence-band top, and states are counted down to −17 eV. A shell may have gaps between its marks, so its centre is a mean and needn't be a level. Weight in a distant band can pull a mark far out, and the centre too.", "The shares of the highest filled and the lowest empty state are means over any states that are degenerate with them. Those within 0.3 eV can differ, since a flatter band nearby can outweigh that state.", "The rest of the states lies in shells that aren't named, such as most elements' outer s, or in no orbital, as between the atoms.", "These states are calculated without spin–orbit coupling, which would split Sb 5p.", "The remaining notes are on the crystal's structure and ground state.", "The gap in r²SCAN+rVV10 is typically 20 to 30% too narrow, by our tests.", "With spin–orbit coupling a gap in r²SCAN+rVV10 is usually too narrow, so it needn't be nearer the real one than the gap without."], "structure": {"cell": {"a": 5.914, "c": 11.784}, "sites": [["Al", "8d", 0.2763, 0.25, 0.125], ["Sb", "4a", 0, 0, 0], ["As", "4b", 0, 0, 0.5]], "relaxed_in": "r²SCAN+rVV10", "starting_structure": "a calculated one from the Alexandria database"}, "values": {"filled_shells": {"Al 3p": {"electrons_per_atom": 1.8, "centre_eV": null, "lower_mark_eV": null, "upper_mark_eV": -1.0}, "Sb 5s": {"electrons_per_atom": 1.4, "centre_eV": -9.21, "lower_mark_eV": -9.9, "upper_mark_eV": -5.7}, "Sb 5p": {"electrons_per_atom": 3.7, "centre_eV": -2.29, "lower_mark_eV": -5.2, "upper_mark_eV": -0.7}, "As 4s": {"electrons_per_atom": 1.4, "centre_eV": -11.07, "lower_mark_eV": -11.6, "upper_mark_eV": -7.6}, "As 4p": {"electrons_per_atom": 3.9, "centre_eV": -2.93, "lower_mark_eV": -5.3, "upper_mark_eV": -1.0}}, "shares_within_0.3_eV_of_the_valence_band_top_percent": {"Sb 5p": 47, "As 4p": 35, "Al 3p": 16, "the rest": 3}, "shares_within_0.3_eV_of_the_conduction_band_bottom_percent": {"Al 3p": 59, "Sb 5s": 11, "As 4s": 8, "Sb 5p": 3, "As 4p": 2, "the rest": 17}, "shares_of_the_highest_filled_state_percent": {"Sb 5p": 48, "As 4p": 36, "Al 3p": 13, "the rest": 3}, "shares_of_the_lowest_empty_state_percent": {"Al 3p": 66, "Sb 5s": 13, "As 4s": 9, "the rest": 12}}, "ground_state": {"method": "r²SCAN+rVV10", "program": "our DFT code", "energy_above_hull_meV_per_atom": 18, "magnetic_order": "none"}, "notes_on_the_results": {"notes": ["Part of Al 3p lies far down, among the s bands, which pull its lower mark down to −10.6 eV, and can pull its centre too, which comes out at −3.95 eV, so neither is given as a value."]}, "run_times": {"this_property": ["Our DFT code, r²SCAN+rVV10 single point with density of states (8 atoms, 5×5×5 k-mesh, 11×11×11 k-mesh for the density of states): 16 s on 16 vCPUs (AMD EPYC)."]}}